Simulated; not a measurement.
{"formula": "Rb2Cu(CO3)2", "space_group": "Fdd2", "property": "altermagnetism and spin splitting", "method": {"name": "r²SCAN+U (U = 3 eV on Cu)", "program": "dft", "known_error": "Its classing of a given order agreed with a second analysis for all 137 antiferromagnets in our tests, and r²SCAN overstated the largest splitting by 40% in the one metal that we set against photoemission (Yang et al., arXiv:2405.12575)."}, "notes": ["These values belong to the calculated collinear order, which may well not be the real one, and another order would have others.", "In the calculated order, spins are opposed in all of the Cu–Cu pairs at 5.59 Å and in none at 6.48 Å. The real crystal's pattern can be another.", "The remaining notes are on the crystal's structure and ground state.", "In our tests on ten oxides and oxychlorides of divalent Cu, the gap in r²SCAN with a U missed measured ones by 0.4 eV on average, and was from 1.0 too narrow to 0.4 too wide.", "r²SCAN+U can choose the wrong magnetic order, or give one to a crystal that really has none."], "caution": "Some of these results are doubtful; see the notes after them.", "structure": {"cell": {"a": 11.752, "b": 17.901, "c": 6.478}, "sites": [["Rb", "16b", 0.08, 0.2001, 0], ["Cu", "8a", 0, 0, 0.3129], ["C", "16b", 0.0851, 0.1268, 0.5022], ["O", "16b", 0.0638, 0.0922, 0.6665], ["O", "16b", 0.0823, 0.0935, 0.3232], ["O", "16b", 0.1078, 0.1982, 0.499]], "relaxed_in": "r²SCAN+U (U = 3 eV on Cu)", "starting_structure": "a guess, made by putting other elements into another crystal's structure, and relaxing or resizing it with learned potentials"}, "values": {"is_altermagnet": true, "largest_spin_moment_within_a_sphere_μB": 0.69, "wave_type": "d", "mean_splitting_in_the_top_1_eV_of_filled_states_eV": 0.018, "mean_splitting_in_the_bottom_1_eV_of_empty_states_eV": 0.001, "largest_splitting_in_those_filled_states_eV": 0.088, "is_clearly_below_other_sorts_of_order": false, "best_other_order_less_best_altermagnet_meV_per_magnetic_atom": 0.0}, "ground_state": {"method": "r²SCAN+U", "program": "dft", "energy_above_hull_meV_per_atom": 0, "magnetic_order": "antiferromagnetic", "kind_of_order_is_decided_in_this_method": false}, "notes_on_the_results": {"notes": ["It is an altermagnet, of d-wave type. No translation or inversion takes one spin's atoms to the other's, but a glide reflection does. So the two spins' bands are split, with a sign that changes across two surfaces through Γ. Of the orders that were searched, the best that isn't an altermagnet lies within 0.5 meV per Cu of it, which is too close to rank. That compares the best order of each sort on the structure and k-points of the search's rougher runs, and so leaves out what each gains by relaxing. An order that alternates from cell to cell is no altermagnet. For each of the 4 distinct ways to double the cell, the one that is most like this order was also run, with no atom moved from this order's own relaxed structure. The lowest of those, which alternates across the (111) planes, lies within 0.5 meV per Cu of it, which is too close to rank. The energy that is given for the best other order counts the lowest of the doubled cells too.", "The splittings leave out spin–orbit coupling, and are between each band and the same band of the other spin at its k-point. A mean splitting is over a mesh of 251 k-points that is skewed to keep off the planes where symmetry allows no splitting. The largest splitting found in the top 1 eV of the filled states is 0.088 eV, between −0.55 and −0.46 eV from the valence top, at a point near k = (0.5, 0.5, 0). Bands are paired in order of energy, which understates a splitting where they cross. Here k is in the reciprocal axes of the conventional cell.", "The remaining notes are on the crystal's structure and ground state.", "The magnetic order is undecided, since the lowest states are too close to rank with confidence.", "The gap depends on the order: in r²SCAN+U and on the same k-points, another state, with a net moment of 1.0 μB per formula unit, has a gap that is 0.16 eV narrower."]}, "run_times": {"this_property": ["r²SCAN+U single point with band energies (22 atoms, 144 k-points, bands at 125 k-points, spin-polarised): 37 s on 16 vCPUs (AMD EPYC).", "r²SCAN+U single point, 5 runs (spin-polarised): from 12 s (22 atoms, 96 k-points) to 60 s (44 atoms, 48 k-points) on 16 vCPUs, summing to 3.2 min.", "Together these used 62 vCPU-minutes."]}}